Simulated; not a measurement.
{"formula": "Sr3AgN", "space_group": "Pm-3m", "property": "plasma frequency and Fermi velocity", "method": {"name": "r²SCAN+rVV10", "program": "The DFT code and BoltzTraP2 26.3.1", "known_error": "In our tests on 28 metals, its plasma frequencies missed the measured ones by 13% in the median and were mostly too high, most of all in the magnets Fe and FeSn, at 1.7 and 2.6 times the measured."}, "notes": ["BoltzTraP2 interpolated the bands from 168 irreducible k-points. The sums over the Fermi surface are at 300 K, without spin–orbit coupling. The plasma frequency is Drude's, unscreened. All electrons are taken to have one mean free path λ, which isn't calculated. Correlations that make electrons heavier are left out."], "structure": {"cell": {"a": 5.195}, "sites": [["Sr", "3c", 0, 0.5, 0.5], ["Ag", "1a", 0, 0, 0], ["N", "1b", 0.5, 0.5, 0.5]], "relaxed_in": "r²SCAN+rVV10", "starting_structure": "a calculated one from the Alexandria database"}, "values": {"plasma_frequency_eV": 3.36, "rms_fermi_velocity_1e5_m_per_s": 4.81, "resistivity_times_mean_free_path_1e-16_ohm_m2": 22.4}, "ground_state": {"method": "r²SCAN+rVV10", "program": "dft", "energy_above_hull_meV_per_atom": 80, "magnetic_order": "none"}, "notes_on_the_results": {"notes": ["On their own k-mesh, these sums have 0.52 states per eV and atom at the Fermi level."]}, "run_times": {"this_property": ["r²SCAN+rVV10 single point with band energies, 3 runs (5 atoms, 500 k-points): from 10 s (bands at 35 k-points) to 13 s (bands at 168 k-points) on 4 vCPUs (AMD EPYC), summing to 36 s.", "r²SCAN+rVV10 single point with band energies, 2 runs (5 atoms, 500 k-points, bands at 320 k-points): 7 to 8 s each on 16 vCPUs (AMD EPYC).", "BoltzTraP2, band interpolation and Boltzmann transport, 3 runs (5 atoms, 3 bands): from 5 s (70 irreducible k-points) to 6 s (168 irreducible k-points) on 4 vCPUs (AMD EPYC), summing to 17 s.", "Together these used 7.5 vCPU-minutes."]}}